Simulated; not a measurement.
{"formula": "DyNiBi", "space_group": "F-43m", "property": "self-trapping of a carrier as a small polaron", "of": {"carrier": "hole"}, "method": {"name": "r²SCAN supercell at one k-point, searched from several distortions in PBEsol, with the carrier's self-interaction avoided by taking its energy from an orbital of the distorted, neutral cell and its forces from a run with a twentieth of it", "program": "VASP 6.6.1, with our DFT code for the permittivities", "known_error": "In 34 cases in oxides and halides, of which only three were free holes, it agreed with measurement on whether a carrier traps itself."}, "notes": ["The values leave out spin–orbit coupling.", "The remaining notes are on the crystal's structure and ground state.", "Dy is calculated as trivalent, with its 4f electrons held in the core, so their moment and levels are left out. Its PAW file is pslibrary's, regenerated with an added f projector that was set by agreement with VASP.", "Without spin–orbit coupling, the gap in r²SCAN of a compound of Pb, Bi or Po can be far wider than the real one, as it is in PbTe and Bi₂Te₃.", "The ground state's values with spin–orbit coupling are our DFT code's without it, plus the changes that VASP finds in r²SCAN, since our DFT code can't add it with our PAW files that hold 4f electrons in the core."], "caution": "The crystal's structure or ground state is in some doubt; see the notes after the results.", "structure": {"cell": {"a": 6.428}, "sites": [["Dy", "4a", 0, 0, 0], ["Ni", "4c", 0.25, 0.25, 0.25], ["Bi", "4b", 0.5, 0.5, 0.5]], "relaxed_in": "r²SCAN", "starting_structure": "a calculated one from the Materials Project"}, "values": {"trapping_energy_eV": 0.0}, "ground_state": {"method": "r²SCAN", "program": "our DFT code", "energy_above_hull_meV_per_atom": 0, "magnetic_order_without_4f_moments": "none"}, "notes_on_the_results": {"notes": ["The supercell has 48 atoms, and its images lie 11.1 Å apart. In that cell, at one mean-value k-point, away from Γ, VASP relaxed three starting distortions with PBEsol, in which none bound the hole, and then the likeliest of them with r²SCAN. In r²SCAN, at that k-point, the undistorted cell's highest filled orbital is 40% on Dy, 34% on Ni and 26% on Bi, counting only what lies within spheres about the atoms.", "No self-trapped hole was found. From the likeliest starting structure it spread too far to count as localised in both functionals, even when the forces that it exerts on the atoms were artificially increased. So the trapping energy is given as 0. A large polaron, wider than the cell, isn't ruled out.", "A starting distortion around a single atom was calculated for Dy, Ni and Bi. The ions of Ni are kept low-spin, and the method hasn't been tested on them. The 4f shell of Dy is frozen, so the hole can't go into it here. If it does in the real crystal, it is trapped more deeply.", "The remaining notes are on the crystal's structure and ground state.", "The ground state's band edges weren't searched for again with spin–orbit coupling, so its gap with that may be too wide."]}, "run_times": {"this_property": ["Our DFT code, r²SCAN single point (3 atoms, 5×5×5 k-mesh): 4 s on 4 vCPUs (AMD EPYC).", "Our DFT code, r²SCAN DFPT Γ-point phonons, permittivity and Born charges with their ground state (3 atoms, 7×7×7 k-mesh, 10×10×10 non-uniform k-mesh for the field's response in a reduced basis): 2.0 min on 4 vCPUs (AMD EPYC)."]}}